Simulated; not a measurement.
{"formula": "CsKNbSeS2", "space_group": "P-1", "property": "spin–orbit splittings at the band edges", "method": {"name": "r²SCAN with spin–orbit coupling", "program": "dft", "known_error": "In our tests on 11 semiconductors with no atom heavier than tellurium, r²SCAN's split-off energies were typically 5% under the measured ones (in Carrier and Wei, arXiv:cond-mat/0403409), while its gaps are usually too narrow, and its spin splittings have had only one test against measurement (Sakano et al., arXiv:1205.3005)."}, "notes": ["The bands, and so the gap, were made self-consistent with spin–orbit coupling, with no atom moved.", "The crystal has an inversion, which with time reversal keeps every level twofold, so no band's spins are split.", "Coordinates of k are in the reciprocal axes of the conventional cell.", "The remaining notes are on the crystal's structure and ground state.", "The gap in r²SCAN+rVV10 is typically 20 to 30% too narrow, by our tests."], "values": {"r²SCAN_gap_without_the_coupling_eV": 1.13, "r²SCAN_gap_with_the_coupling_eV": 1.13, "valence_top_at": "zone-boundary point k = (0.5, 0.5, 0)", "conduction_bottom_at": "Γ", "valence_spin_splitting_meV": 0, "valence_spin_splitting_coefficient_α_eV_Å": 0, "conduction_spin_splitting_meV": 0, "conduction_spin_splitting_coefficient_α_eV_Å": 0}, "structure": {"cell": {"a": 7.226, "b": 7.825, "c": 8.576, "alpha": 75.8, "beta": 66.41, "gamma": 63.43}, "sites": [["Cs", "2i", 0.2116, 0.4116, 0.1859], ["K", "2i", 0.4254, 0.8251, 0.345], ["Nb", "2i", 0.1142, 0.9476, 0.8236], ["Se", "2i", 0.3027, 0.6219, 0.7438], ["S", "2i", 0.134, 0.1682, 0.597], ["S", "2i", 0.2604, -0.013, 0.01]], "relaxed_in": "r²SCAN+rVV10", "starting_structure": "a calculated one from the Open Quantum Materials Database"}, "ground_state": {"method": "r²SCAN+rVV10", "program": "dft", "energy_above_hull_meV_per_atom": 49, "magnetic_order": "none"}, "notes_on_the_results": {"notes": ["Without the coupling, neither edge is a threefold level that lies clear of the other bands, so no split-off energy is given."]}, "run_times": {"this_property": ["r²SCAN single point (12 atoms, 36 k-points): 16 s on 4 vCPUs (Intel Xeon).", "r²SCAN single point (12 atoms, 100 k-points): 11 s on 16 vCPUs (Intel Xeon).", "r²SCAN single point with band energies, 2 runs (12 atoms, 36 k-points): 10 s (bands at 52 k-points) and 11 s (bands at 120 k-points) on 16 vCPUs (Intel Xeon).", "r²SCAN+SOC single point with band energies (12 atoms, 36 k-points, with a search for the band edges over many further k-points): 20 s on 16 vCPUs (Intel Xeon).", "Together these used 15 vCPU-minutes."]}}